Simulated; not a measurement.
{"formula": "MgCd3O4", "space_group": "P-43m", "property": "point defect", "of": {"defect": "O vacancy"}, "method": {"name": "DD-RSH-CAM supercell at one k-point, with the atoms held where r²SCAN left them after a search in PBEsol, and corrected for its size", "program": "VASP 6.6.1, with our DFT code for the band gap and the permittivities, and pydefect 0.10.1 for the correction", "known_error": "Seven anion vacancies' levels were 0.2 eV from measured ones on average."}, "notes": ["Charges from +2 to 0 were calculated, in a supercell of 64 atoms whose images lie 9.9 Å apart. There, at one mean-value k-point, away from Γ, VASP relaxed seven defect structures with PBEsol, and then, with r²SCAN, the best at each charge that the defect held. A relaxation stops, often at its first step in the second functional, once it is predicted to gain under 4 meV more in the first or 8 meV in the second, and that gain is counted. One that runs out of steps may have up to 50 meV left. The size correction (after Kumagai and Oba) uses a static permittivity of 9.4.", "In our tests on nine oxides of Zn, Cd or main-group metals, DD-RSH-CAM's gap was always wider than the measured one, by 0.7 eV on average. So this gap may be too wide, and levels may lie nearer one edge or both than is given.", "The remaining notes are on the crystal's structure and ground state.", "The gap of an oxide of Zn, Cd, In or tetravalent Sn in r²SCAN is often half the real one."], "caution": "Some of these results are doubtful; see the notes after them.", "values": {"host_band_gap_eV": 2.77, "stable_charges": [2, 0], "further_charges_may_be_stable": true, "transition_levels": [{"charges": "+2/0", "above_valence_band_eV": 2.13, "below_conduction_band_eV": 0.64}]}, "structure": {"cell": {"a": 4.938}, "sites": [["Mg", "1a", 0, 0, 0], ["Cd", "3c", 0, 0.5, 0.5], ["O", "4e", 0.2315, 0.2315, 0.2315]], "relaxed_in": "r²SCAN", "starting_structure": "a calculated one from the Alexandria database"}, "ground_state": {"method": "r²SCAN", "program": "our DFT code", "energy_above_hull_meV_per_atom": 110, "magnetic_order": "none"}, "notes_on_the_results": {"notes": ["VASP then ran DD-RSH-CAM on three of the defect's structures and on the perfect cell, with the atoms held. Those are the states that were stable in r²SCAN or might become so, and the hybrid hasn't tested any other charge. The valence-band top is the perfect cell's highest level, moved by r²SCAN's step from its k-point to the true top, and the gap of 2.8 eV is DD-RSH-CAM's by our DFT code. DD-RSH-CAM's share of exact exchange falls from 100% at short range to 21% at long range, which is the inverse of the crystal's electronic permittivity, and is half way between at 0.4 Å.", "As the Fermi level rises through the gap, the defect's charge goes from +2 to 0. (+2/0) lies 2.13 eV above the valence-band top and 0.64 eV below the conduction-band bottom. It takes more than one electron at once, but there the charge +1 lies 0.06 eV higher, so near that a negative U isn't shown. No negative state was found to be stable in the gap.", "Counting from the valence-band top, the study from r²SCAN's energies, in HSE06's gap of 1.8 eV, has (+2/0) at 1.27 eV. That puts (+2/0) 0.56 eV below HSE06's conduction-band bottom.", "At a charge of +2, its nearest Mg (at first 1.98 Å away) moves about 0.45 Å outwards, and its 3 nearest Cd (at first 2.20 Å away) move about 0.4 Å outwards. At a charge of 0, its nearest Mg (at first 1.98 Å away) moves about 0.3 Å outwards, and its 3 nearest Cd (at first 2.20 Å away) move about 0.3 Å inwards.", "No run was made at a negative charge, since the search stops where PBEsol shows no level of the defect's own for more electrons, so such a state isn't ruled out.", "The remaining notes are on the crystal's structure and ground state.", "Another structure of this formula, one built by analogy with a form of CaCd₃O₄, in space group Cmmm, lies 49 meV per atom below the crystal."]}, "run_times": {"this_property": ["Our DFT code, r²SCAN DFPT permittivity and Born charges with their ground state (8 atoms, 256 k-points, further k-points of its own for the field's response): 63 s on 4 vCPUs (AMD EPYC).", "Our DFT code, RPA@r²SCAN dielectric matrix at one q-point with its ground state (8 atoms, 4 k-points, 1,081 empty bands, 150 eV screening cutoff): 8 s on 16 vCPUs (AMD EPYC).", "Our DFT code, DD-RSH-CAM single point (8 atoms, 128 k-points): 19 s on 16 vCPUs (AMD EPYC).", "Our DFT code, DD-RSH-CAM's screened stand-in single point with band energies (8 atoms, 128 k-points, bands at 1 k-point): 29 s on 16 vCPUs (AMD EPYC).", "Our DFT code, r²SCAN single point (8 atoms, 5×5×5 k-mesh): 4 s on 4 vCPUs (AMD EPYC 9R45).", "Our DFT code, HSE06 single point (8 atoms, 128 k-points): 15 s on 16 vCPUs (AMD EPYC).", "Our DFT code, HSE06 single point with band energies (8 atoms, 128 k-points, bands at 1 k-point): 24 s on 16 vCPUs (AMD EPYC).", "Our DFT code, r²SCAN single point with band energies (8 atoms, 256 k-points, bands at 4 k-points): 8 s on 4 vCPUs (AMD EPYC).", "Our DFT code, r²SCAN DFPT Γ-point phonons, permittivity and Born charges with their ground state (8 atoms, 256 k-points, further k-points of its own for the field's response): 47 s on 16 vCPUs (AMD EPYC).", "pydefect, finite-size charge corrections, 8 runs: 2 s each on 4 vCPUs, summing to 16 s.", "Its runs, timed or not, include those on the perfect crystal, and the semilocal search for the defect's structures."]}}